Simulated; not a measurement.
{"formula": "ZrCoAs2", "space_group": "P4/nmm", "property": "magnetocrystalline anisotropy and orbital moments", "method": {"name": "r²SCAN with spin–orbit coupling, in the projected form, by second variation, summed by tetrahedra", "program": "dft", "known_error": "On 20 ferromagnetic metals in our tests, given their measured structures and orders, it had the measured easy direction for 16 and the anisotropy constant within a factor of two for 10, but another order can reverse its sign. r²SCAN has no unique form for spins that can tilt. On 60 random magnets with small cells, in the DFT code but with smearing, older PAW data and coarser k-meshes, the spin–orbit part in its multicollinear form, which we trust less, differed from the projected form's by a median of 21%, and had the other sign for 6. In the projected form, second variation came within 10% of self-consistent runs for 56 of the 58 of those that had both."}, "notes": ["The anisotropy is for 0 K, and includes the dipolar energy. We haven't tested the orbital moments against measurements.", "The remaining notes are on the crystal's structure and ground state.", "r²SCAN puts the magnetic metals Cr, Fe and Co too low in energy beside many of their compounds, so one that has been made can seem unstable, most of all where that element is among its competing phases.", "r²SCAN can give a metal moments that are too large, or that the real one lacks, and can choose the wrong order."], "caution": "The crystal's structure or ground state is in some doubt; see the notes after the results.", "structure": {"origin_choice": 2, "cell": {"a": 3.837, "c": 8.839}, "sites": [["Zr", "2c", 0.25, 0.25, 0.2572], ["Co", "2a", 0.75, 0.25, 0], ["As", "2b", 0.75, 0.25, 0.5], ["As", "2c", 0.25, 0.25, 0.8493]], "relaxed_in": "r²SCAN", "starting_structure": "a calculated one from the Alexandria database"}, "values": {"anisotropy_constant_MJ_per_m3": 0.067, "anisotropy_energy_meV_per_magnetic_atom": 0.027, "easy_axis": "c", "direction_is_clear_of_the_k_point_error": true, "orbital_moments_μB": {"spins along c": {"Zr": 0.002, "Co": 0.043}, "spins along a": {"Zr": 0.005, "Co": 0.038}}}, "ground_state": {"method": "r²SCAN", "program": "dft", "energy_above_hull_meV_per_atom": 53, "magnetic_order": "antiferromagnetic", "kind_of_order_is_decided_in_this_method": false}, "notes_on_the_results": {"notes": ["In the calculated order, spins are parallel out to 8.58 Å, and opposed in all of the Co–Co pairs at 8.84 Å and in all at 9.25 Å. The real crystal's pattern can be another.", "Spin–orbit coupling is added to the collinear state by second variation. In r²SCAN the spin moments within atomic spheres are Zr ±0.04, Co ±1.01 μB.", "The easy axis is c. Spins at right angles to it, along a, cost 0.0272 meV per magnetic atom more, so K = 0.067 MJ/m³, to within about 0.015 from the k-points and how they are summed.", "In meV per magnetic atom, the energy along a less that along c is made of +0.042 from spin–orbit coupling in second variation with smearing, +0.001 from removing the smearing and −0.016 from the dipolar fields between the atoms (without a sample's shape). Half the change in each element's spin–orbit energy is Zr −0.008, Co +0.042, As +0.005. That splits what two elements cause together equally between them, and would add up to the first part if second order were exact.", "Orbital moments are means over a site's atoms, projected on orthogonalised (Löwdin) atomic orbitals, in second variation, and positive where parallel to the atom's spin.", "The dipolar part is summed over the spin density of the run without spin–orbit coupling. It leaves out each atom's field on itself, taking an atom to be all the points that lie nearest to it.", "In its projected form, r²SCAN sees the spin density only along the direction that is being tested, so a tilt of the spins away from that direction has no exchange field.", "The finest k-mesh has 1,600 points. The directions' energies are summed on it by tetrahedra, which have no smearing but converge more slowly with the k-mesh. The density, the spin and orbital moments and the elements' shares have a Gaussian smearing of 0.1 eV. The PAW data and the cutoff, of 561 eV, are the defaults of the DFT code.", "The remaining notes are on the crystal's structure and ground state.", "The magnetic order is undecided, since the lowest states are too close to rank with confidence."]}, "run_times": {"this_property": ["r²SCAN single point (16 atoms, 200 k-points, spin-polarised): 19 s on 8 vCPUs (Intel Xeon).", "NumPy and SciPy, dipolar sum over the spin density: 4 s on 8 vCPUs (Intel Xeon).", "r²SCAN single point with force-theorem magnetic anisotropy, continued from the converged state (16 atoms, 200 k-points, 1,600-point k-mesh for the non-self-consistent bands, spin-polarised): 2.4 min on 8 vCPUs (Intel Xeon).", "Together these used 22 vCPU-minutes."]}}